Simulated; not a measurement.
{"formula": "SrSiO3", "space_group": "P-1", "property": "point defect", "of": {"defect": "N on O's site", "site": ["O", "2i", 0.4403, 0.6866, 0.8612]}, "method": {"name": "r²SCAN supercell at one k-point, searched from several starting structures in PBEsol, relaxed in VASP, given its energies by single points in our DFT code, corrected for its size, and set against HSE06's band edges", "program": "VASP 6.6.1 for the supercells' structures, with our DFT code for their energies, our DFT code for the band edges and the permittivity, and pydefect 0.10.1 for the correction", "known_error": "Twenty-four acceptors' levels were 0.26 eV from measured ones on average, and mostly too deep; formation energies were 0.5 eV off for Schottky and Frenkel pairs, nearly all in halides, and a like calculation of neutral oxygen vacancies was 0.8 eV off. All those tests but the oxygen vacancies' had VASP's energies for the supercells, and not our DFT code's. The cells weren't relaxed again in our DFT code, which would usually change the energies only slightly. A capture's relaxation and emission peak are more sensitive to that."}, "notes": ["The remaining notes are on the crystal's structure and ground state.", "A real form can lie above another if it is made at high pressure or temperature. DFT can also misrank two forms, as r²SCAN puts rutile above anatase, and hcp Co above bcc.", "The gap in r²SCAN is typically 20 to 30% too narrow, by our tests."], "caution": "Some of these results are doubtful; see the notes after them.", "values": {"host_band_gap_eV": 6.19, "stable_charges": [1, 0, -1], "transition_levels": [{"charges": "+1/0", "above_valence_band_eV": null, "below_conduction_band_eV": null}, {"charges": "0/-1", "above_valence_band_eV": 2.51, "below_conduction_band_eV": 3.68}], "formation_energy_with_fermi_level_at_valence_band_top_eV": {"+1": null, "0": 2.17, "-1": 4.69}, "formation_energy_with_fermi_level_in_mid_gap_eV": 1.59, "growth_for_these_energies": {"favours_the_defect": "most", "chemical_potentials_from_elements_at_0_K_eV": {"N": -1.03, "O": -3.92}, "in_equilibrium_with": ["N₂ gas at 1000 K and 1 bar", "solid Sr₂SiO₄ from the Materials Project", "solid Si₃N₄ from the Materials Project"]}, "unpaired_electrons": {"+1": null, "0": 1, "-1": 0}, "capture_of_a_carrier": {"charge_before": 0, "captures": "electron", "zero_phonon_line_eV": 3.68, "relaxation_energy_eV": 1.38, "mean_phonon_energy_meV": 81, "huang_rhys_factor": null, "classical_barrier_to_nonradiative_capture_eV": null, "emission_peak_if_radiative_eV": 2.3, "emission_width_at_300_K_eV": 0.82}}, "structure": {"cell": {"a": 6.944, "b": 6.957, "c": 9.705, "alpha": 69.54, "beta": 83.24, "gamma": 75.49}, "sites": [["Sr", "2i", 0.0789, 0.4124, 0.3373], ["Sr", "2i", 0.2402, 0.251, 0.9976], ["Sr", "2i", 0.4127, 0.7704, 0.349], ["Si", "2i", 0.0445, 0.0179, 0.7044], ["Si", "2i", 0.2691, 0.7698, 0.9786], ["Si", "2i", 0.3849, 0.6636, 0.7071], ["O", "2i", 0.0318, 0.7413, 0.3943], ["O", "2i", 0.1335, 0.6034, 0.0554], ["O", "2i", 0.1363, 0.1009, 0.2611], ["O", "2i", 0.1373, 0.9937, 0.862], ["O", "2i", 0.2342, 0.8939, 0.622], ["O", "2i", 0.2731, 0.4756, 0.7377], ["O", "2i", 0.3822, 0.8371, 0.0824], ["O", "2i", 0.4254, 0.3718, 0.4004], ["O", "2i", 0.4403, 0.6866, 0.8612]], "relaxed_in": "r²SCAN", "starting_structure": "a calculated one from the Materials Project"}, "ground_state": {"method": "r²SCAN", "program": "our DFT code", "energy_above_hull_meV_per_atom": 16, "magnetic_order": "none"}, "notes_on_the_results": {"notes": ["Charges from +1 to −1 were calculated, in a supercell of 90 atoms whose images lie 11.0 Å apart. There, at one mean-value k-point, away from Γ, VASP relaxed eleven defect structures with PBEsol, and then, with r²SCAN, the best at each charge that the defect held. A relaxation stops, often at its first step in the second functional, once it is predicted to gain under 4 meV more in the first or 8 meV in the second, and that gain is counted. One that runs out of steps may have up to 50 meV left. The size correction (after Kumagai and Oba) uses a static permittivity of 7.7 to 8.3 by axis. Of three sites it is on the one that is lowest at a charge of −1, by 0.95 and 1.19 eV in PBEsol. Its other charges were started only there, and on another site its levels may differ. Of the nine sites that O has, only three were calculated.", "Aligned by the mean electrostatic potential, HSE06's valence-band top lies 0.81 eV below r²SCAN's, and its conduction-band bottom 0.23 eV above r²SCAN's, whose gap is 5.15 eV with the supercell's settings. Unless it is said below, a deep level stays put while those edges move, so its depth changes by that edge's shift.", "The formation energies and levels are from single points in our DFT code with r²SCAN, at the same k-point, on the structures that VASP relaxed: the perfect cell's and the defect's at charges of +1, 0 and −1. The elements' energies are our DFT code's too, as the chemical potentials are. The structures, the spins, the orbitals that decide which states count and the relaxation that follows a capture are VASP's. So are r²SCAN's own gap and band edges above, and the energy by which the perfect crystal traps a carrier, which therefore compares only roughly with the energies here.", "At a charge of −1, it has 2 Si at 1.68 Å, where O had 2 Si at 1.66 to 1.69 Å. At a charge of 0, with one unpaired electron and 76% of the atoms' spin on one N, it has 2 Si at 1.75 Å, where O had 2 Si at 1.66 to 1.69 Å. At a charge of +1, it has 1 O at 1.61 Å and 2 Si at 1.75 to 1.79 Å, where O had 2 Si at 1.66 to 1.69 Å, and lies 0.6 Å off the site.", "At a charge of 0 the defect can capture an electron from the conduction-band bottom, which frees 3.68 eV. The atoms then move, by 2.7 amu^½ Å in mass-weighted distance, and give 1.38 eV to phonons, so the emission peaks at 2.30 eV. Of that relaxation, 0.45 eV is the correction for the cell's size, mostly for the ions' polarisation beyond it. The motion and its forces are only those within the cell. By the forces that set off that motion, the phonons' mean energy is 81 meV. That makes the band 0.79 eV wide at half its height in the cold, and 0.82 eV at 300 K. The classical barrier to capture and the Huang–Rhys factor are too sensitive to the small forces that were left on the initial structure to be given. Any error in HSE06's gap passes into these energies. Stiff modes rule the phonons' mean energy, so a Huang–Rhys factor made from it would be a lower bound. In our tests in GaN, this method's emission peaks were 0.15 to 0.9 eV too low.", "N₂ and O₂ are taken as no richer than at 1000 K and 1 bar, and all else is at 0 K. With the Fermi level less than 1.50 eV below the conduction-band bottom its energy is below zero, so it would form until it had pushed the Fermi level back.", "The level (+1/0) lies inside r²SCAN's own valence band, and would leave the gap if it moved with that edge to HSE06's. By this method, the last hole at a charge of +1 is bound hardly more deeply, if at all, than one that traps itself in the perfect crystal, which gains 0.95 eV with its self-interaction avoided. So it may belong or pass to the host, and that charge may not be stable. Only the nearest neighbours are listed, so longer bonds may be left out. HSE06 often makes so wide a gap too narrow, by a few tenths of an eV or, in the widest, by over 2 eV, so levels may lie further from one edge or both than is given, and one just inside the true gap may be missed. The edges' error also passes into the formation energies of charged states, and of those with a shallow or localised carrier.", "With two or more holes, this defect may have a lower structure than the search found, since the atoms around it can then bond or move in more ways than were tried. So the values that this is likeliest to change aren't given, and the others are for the structures that were found.", "The remaining notes are on the crystal's structure and ground state.", "The crystal lies 16 meV per atom above another structure of this formula, a measured one (COD 2006166) in space group C2/c."]}, "run_times": {"this_property": ["Our DFT code, r²SCAN single point (30 atoms, 24 k-points): 8 s on 16 vCPUs (AMD EPYC).", "Our DFT code, r²SCAN single point, 4 runs (90 atoms, 1 k-point): from 24 s to 75 s (spin-polarised) on 4 vCPUs (Intel Xeon), summing to 3.0 min.", "Our DFT code, HSE06 single point with band energies (30 atoms, 18 k-points, bands at 3 k-points): 2.3 min on 16 vCPUs (AMD EPYC).", "Our DFT code, r²SCAN single point with band energies (30 atoms, 60 k-points, bands at 4 k-points): 12 s on 16 vCPUs (AMD EPYC).", "Our DFT code, r²SCAN DFPT Γ-point phonons, permittivity and Born charges with their ground state (30 atoms, 24 k-points, further k-points of its own for the field's response): 94 s on 16 vCPUs (AMD EPYC).", "pydefect, finite-size charge corrections, 12 runs: 2 to 3 s each on 4 vCPUs (AMD EPYC), summing to 26 s.", "Its runs, timed or not, include those on the perfect crystal, and any on an element, but not those behind its hull of competing phases."]}}